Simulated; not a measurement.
{"formula": "Ba3RhIn3", "space_group": "C2/m", "property": "orbital make-up of the electronic states", "method": {"name": "r²SCAN, with Löwdin's projections of the states", "program": "our DFT code", "known_error": "In our tests on 61 crystals, our DFT code and VASP agreed within 0.05 eV on a centre and 1 point on a share nine times in ten, but another choice of orbitals often changes a share by 10 to 60% of itself, and typically moves a centre by 0.1 eV, or by 0.3 for an early metal's d and 0.7 for a metal's p."}, "notes": ["Our DFT code projects the states on free atoms' orbitals, made orthogonal by Löwdin's method, and our own script averages over energy, so counts and shares are approximate.", "A shell's centre is the mean energy of the middle 80% of its filled states, over all its element's atoms, and its marks are the means around their 10% and 90% points. Its count includes its share of the bonds, so a formally empty shell has one too.", "Energies are from the Fermi level, and states are counted down to −12 eV, or −17 for Ba 5p, In 5s and In 5p. A shell may have gaps between its marks, so its centre is a mean and needn't be a level. Weight in a distant band can pull a mark far out, and the centre too.", "Densities of states are of both spins, and are converged to about 5%, except beside narrow peaks and in dips. Those at the Fermi level are averaged over about 0.1 eV, so beside a steep edge they take in its tail.", "The rest of the states lies in shells that aren't named, such as most elements' outer s, or in no orbital, as between the atoms. Most metals' empty p shells aren't projected on, so their neighbours' counts and shares take in part of that weight.", "The empty d shell of Ba is projected on for the shares, and not for the counts.", "The d shell of Ba is wide enough to take in part of the neighbours' states, so its weight at the Fermi level can be too high.", "These states are calculated without spin–orbit coupling, which would split Ba 5p and In 5p."], "values": {"filled_shells": {"Ba 5p": {"electrons_per_atom": 5.9, "centre_eV": -14.02, "lower_mark_eV": -14.4, "upper_mark_eV": -13.8}, "Rh 4d": {"electrons_per_atom": 8.7, "centre_eV": -1.82, "lower_mark_eV": -2.7, "upper_mark_eV": -1.0}, "In 5s": {"electrons_per_atom": 1.5, "centre_eV": -5.19, "lower_mark_eV": -6.7, "upper_mark_eV": -2.6}, "In 5p": {"electrons_per_atom": 2.5, "centre_eV": -1.53, "lower_mark_eV": -6.0, "upper_mark_eV": -0.2}}, "states_at_the_fermi_level_per_eV_per_atom": 0.58, "mean_states_per_eV_per_atom_in_ranges_from_the_fermi_level": {"−1.5 to 0 eV": 0.75, "−0.3 to 0 eV": 0.72, "0 to 0.3 eV": 0.64, "0 to 1.5 eV": 0.8}, "shares_at_the_fermi_level_percent": {"In 5p": 46, "Ba 5d": 32, "Rh 4d": 12, "In 5s": 3, "the rest": 7}, "states_at_the_fermi_level_per_eV_per_atom_of_its_element": {"Ba 5d": 0.43, "Rh 4d": 0.49, "In 5s": 0.038, "In 5p": 0.61}}, "structure": {"cell": {"a": 13.346, "b": 4.378, "c": 17.367, "beta": 107.29}, "sites": [["Ba", "4i", 0.0181, 0, 0.3941], ["Ba", "4i", 0.1175, 0, 0.9189], ["Ba", "4i", 0.2421, 0, 0.2496], ["Rh", "4i", 0.2967, 0, 0.6204], ["In", "4i", 0.3071, 0, 0.4616], ["In", "4i", 0.401, 0, 0.9204], ["In", "4i", 0.4682, 0, 0.761]], "relaxed_in": "r²SCAN", "starting_structure": "a calculated one from the Alexandria database"}, "ground_state": {"method": "r²SCAN", "program": "our DFT code", "energy_above_hull_meV_per_atom": 34, "magnetic_order": "none"}, "notes_on_the_results": {"notes": ["Within 1.5 eV of the Fermi level the density of states, per eV and atom and averaged over about 0.1 eV, is highest (1.05) at +1.15 eV. Within 1.5 eV of the Fermi level it is lowest (0.56) at +0.05 eV."]}, "run_times": {"this_property": ["Our DFT code, r²SCAN single point with density of states, 2 runs (14 atoms, 9×9×9 k-mesh, 16×16×16 k-mesh for the density of states): 7.6 min each on 16 vCPUs (AMD EPYC).", "Of these, the runs added for the analysis of the shells (methods run: r²SCAN) used 2.0 vCPU-hours.", "Of these, the runs added for the analysis of the Fermi level (methods run: r²SCAN) used 2.0 vCPU-hours.", "A calculation may also rest on runs that weren't added for it."]}}